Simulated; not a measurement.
{"formula": "SrRhO3", "space_group": "I4/mcm", "property": "relaxed structure and formation energy", "method": {"name": "r²SCAN", "program": "dft", "known_error": "On oxides and halides in our tests, it missed measured formation enthalpies by 0.07 eV per atom and volumes by 1% on average. Its competing phases and elements may have used any of our builds. Put on one zero, their energies agreed within 0.13 meV per atom in nine of ten, but about one magnetic run in fifty ended in another state."}, "notes": ["A learned potential took the relaxation's first steps, and DFT finished it. No distortion of lower symmetry was looked for, except any that an order of spins or orbitals brings, so the crystal may be unstable against one.", "The hull is built from a list of measured and predicted phases of these elements, in the same method. Most of those were relaxed by a learned potential and then loosely by DFT, which in a few left the potential's cell as it was.", "In our tests the cohesive energies of 22 transition metals missed by 0.4 eV per atom on average, and a compound carries its elements' errors in proportion.", "The states at the Fermi level are averaged over about 0.1 eV.", "A label such as O1 counts that element's sites, in the structure's order.", "The formation energy is relative to fcc Sr (ferromagnetic in r²SCAN, unlike the real metal; the moments lower that metal by about 8 meV per Sr atom), fcc Rh and O₂ molecules.", "Without a U, r²SCAN can turn an insulating oxide or halide with moments into a metal.", "The calculation leaves out spin–orbit coupling, which is strong on Rh, and can change or remove the moments, and with them the order and any gap.", "r²SCAN can give a metal moments that are too large, or that the real one lacks, and can choose the wrong order."], "caution": "Some of these results are doubtful; see the notes after them.", "structure": {"cell": {"a": 5.528, "c": 7.928}, "sites": [["Sr", "4b", 0, 0.5, 0.25], ["Rh", "4c", 0, 0, 0], ["O", "4a", 0, 0, 0.25], ["O", "8h", 0.1938, 0.6938, 0]], "relaxed_in": "r²SCAN", "before_relaxation": {"source": "a calculated one from the Materials Project", "space_group": "I4/mcm", "cell": {"a": 5.582, "c": 8.122}, "sites": [["Sr", "4b", 0, 0.5, 0.25], ["Rh", "4c", 0, 0, 0], ["O", "4a", 0, 0, 0.25], ["O", "8h", 0.188, 0.688, 0]]}}, "values": {"formation_energy_eV_per_atom": -1.82, "energy_above_hull_meV_per_atom": 33, "cohesive_energy_eV_per_atom": 4.97, "band_gap_eV": 0.0, "states_at_fermi_level_per_eV_per_atom": 0.33, "unenhanced_sommerfeld_coefficient_mJ_per_K2_per_mol_of_atoms": 0.78, "density_g_per_cm3": 6.54, "volume_Å3_per_atom": 12.11, "magnetic_order": "ferromagnetic", "kind_of_order_is_decided_in_this_method": true, "net_moment_μB_per_formula_unit": 1.01, "dimensions_of_bonding": 3, "is_polar": false, "nearest_neighbours_Å": {"Rh–O": 1.98, "Sr–O": 2.49}, "neighbours": {"Sr": "12 O (4 at 2.49, 4 at 2.76 and 4 at 3.11 Å) [distorted SrO₁₂ cuboctahedron]", "Rh": "6 O (2 at 1.98 and 4 at 2.00 Å) [RhO₆ octahedron]", "O1": "2 Rh at 1.98 Å (180° apart) and 4 Sr at 2.76 Å", "O2": "2 Rh at 2.00 Å (155° apart) and 4 Sr (2 at 2.49 and 2 at 3.11 Å)"}, "shortest_distances_of_other_pairs_Å": {"Sr–Rh": 3.4, "Sr–Sr": 3.91, "Rh–Rh": 3.91}, "lowest_mixture_of_other_formulas": [{"formula": "Sr2Rh3O8", "space_group": "C2/m", "share_of_atoms": 0.65, "formation_energy_eV_per_atom": -1.652, "structure_is_from": "Alexandria"}, {"formula": "Sr2RhO4", "space_group": "I4_1/acd", "share_of_atoms": 0.35, "formation_energy_eV_per_atom": -2.217, "structure_is_from": "the Materials Project"}], "energy_above_that_mixture_meV_per_atom": 30}, "notes_on_the_results": {"notes": ["Through its 12 O, Sr shares faces with 6 Sr and 8 Rh, and corners with 12 Sr. Through its 6 O, Rh shares faces with 8 Sr, and corners with 6 Rh (Rh–O–Rh 155 to 180°).", "The crystal lies 33 meV per atom above another structure of this formula, one built by analogy with a form of CaRhO₃, in space group Cmcm. That structure has a formation energy of −1.853 eV per atom and 12.1 Å³ per atom, and is listed with 10 atoms in its primitive cell. On its own mesh of k-points, that structure's gap is zero in r²SCAN (a full calculation may find another magnetic order, and a gap that differs by about 1 eV).", "The Rh ions lie on a symmetry axis and, by a rough count from the net moment, may have their d level partly filled, and no run started from a Jahn–Teller distortion that alternates from ion to ion. So r²SCAN could have missed a gap that needs such a distortion, or an order of the orbitals or charges."]}, "run_times": {"relaxation_and_ground_state": ["The learned potential PET-MAD, first guess at the structure, which DFT may not use (10 atoms): 14 s on 4 vCPUs (Intel Xeon).", "r²SCAN single point, 10 runs: from 11 s (10 atoms, 75 k-points, spin-polarised) to 49 s (10 atoms, 9×9×9 k-mesh, spin-polarised) on 4 vCPUs (Intel Xeon), summing to 3.5 min.", "r²SCAN single point, 6 runs (spin-polarised): from 14 s (10 atoms, 1,024 k-points) to 2.9 min (20 atoms, 512 k-points) on 16 vCPUs (Intel Xeon), summing to 7.1 min.", "r²SCAN relaxation, 6 runs (spin-polarised): from 15 s (10 atoms, 7×7×7 k-mesh, 5 steps) to 4.7 min (20 atoms, 192 k-points, 10 steps) on 16 vCPUs (Intel Xeon), summing to 9.6 min.", "r²SCAN single point (10 atoms, 144 k-points, spin-polarised, light settings): 47 s on 4 vCPUs (Intel Xeon).", "r²SCAN single point with band energies (10 atoms, 1,024 k-points, bands at 163 k-points, spin-polarised): 28 s on 16 vCPUs (Intel Xeon).", "Together these used 4.9 vCPU-hours."]}}